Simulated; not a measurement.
{"formula": "SrAu2(SO4)4", "space_group": "C2/c", "property": "band gap", "method": {"name": "HSE06, without phonons or spin–orbit coupling, but for the values that name the coupling", "program": "dft", "known_error": "In our one test on a compound with trivalent Cu, Ag or Au, the mixed-valent AgO, HSE06's gap was a few tenths of an eV narrower than the measured one, though it often overstates other metals' gaps between d levels."}, "notes": ["If this gap lies between the filled and the empty d levels of Au, excitations within that shell can absorb light far below it.", "HSE06's band edges were sought on its k-mesh, at points where the ground state's bands lie at or near their edges, and where its own levels pointed to a narrower gap. So a place that symmetry doesn't fix is usually taken from those bands, and is only rough.", "The change that spin–orbit coupling makes to the gap is from HSE06 made self-consistent with it.", "Coordinates of k are in the reciprocal axes of the conventional cell."], "values": {"band_gap_eV": 3.5, "gap_type": "indirect", "valence_top_at": "Γ", "conduction_bottom_at": "near k = (0.57, 0, −0.25)", "least_direct_gap_eV": 3.56, "least_direct_gap_at": "Γ", "band_gap_with_spin_orbit_eV": 3.58, "least_direct_gap_with_spin_orbit_eV": 3.63}, "structure": {"cell": {"a": 9.8, "b": 15.754, "c": 10.566, "beta": 115.29}, "sites": [["Sr", "4e", 0, 0.371, 0.25], ["Au", "4a", 0, 0, 0], ["Au", "4c", 0.25, 0.25, 0], ["S", "8f", 0.0672, 0.1948, 0.5337], ["S", "8f", 0.2056, 0.4436, 1.005], ["O", "8f", 0.0068, 0.1186, 0.4348], ["O", "8f", 0.0365, 0.2116, 0.8944], ["O", "8f", 0.0584, 0.2643, 0.4418], ["O", "8f", 0.1267, 0.0386, 0.9037], ["O", "8f", 0.1404, 0.428, 0.1013], ["O", "8f", 0.1439, 0.4886, 0.4053], ["O", "8f", 0.1928, 0.3653, 0.9143], ["O", "8f", 0.2119, 0.1768, 0.6465]], "relaxed_in": "r²SCAN", "starting_structure": "a calculated one from the Materials Project"}, "ground_state": {"method": "r²SCAN", "program": "dft", "energy_above_hull_meV_per_atom": 0, "band_gap_eV": 2.22, "band_gap_with_spin_orbit_eV": 2.27, "magnetic_order": "none"}, "notes_on_the_results": {"notes": ["In hindsight, the test on AgO probably shows no error of HSE06's."]}, "run_times": {"this_property": ["HSE06 single point with band energies (46 atoms, 20 k-points, bands at 4 k-points): 76 s on 32 vCPUs (AMD EPYC).", "HSE06 single point with band energies (46 atoms, 9 k-points, bands at 1 k-point): 62 s on 16 vCPUs (AMD EPYC).", "HSE06+SOC single point with band energies (46 atoms, 9 k-points, bands at 1 k-point): 12 min on 8 vCPUs (AMD EPYC).", "Together these used 2.5 vCPU-hours."]}}